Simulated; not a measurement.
{"formula": "SrAlIO6", "space_group": "P-31c", "property": "spin–orbit splittings at the band edges", "method": {"name": "r²SCAN with spin–orbit coupling", "program": "dft", "known_error": "In our tests on 11 semiconductors with no atom heavier than tellurium, r²SCAN's split-off energies were typically 5% under the measured ones (in Carrier and Wei, arXiv:cond-mat/0403409), while its gaps are usually too narrow, and its spin splittings have had only one test against measurement (Sakano et al., arXiv:1205.3005)."}, "notes": ["The bands, and so the gap, were made self-consistent with spin–orbit coupling, with no atom moved.", "The crystal has an inversion, which with time reversal keeps every level twofold, so no band's spins are split.", "Coordinates of k are in the reciprocal axes of the conventional cell.", "The remaining notes are on the crystal's structure and ground state.", "The gap in r²SCAN is typically 20 to 30% too narrow, by our tests."], "values": {"r²SCAN_gap_without_the_coupling_eV": 3.77, "r²SCAN_gap_with_the_coupling_eV": 3.78, "valence_top_at": "near k = (0.21, 0.19, 0.35)", "conduction_bottom_at": "Γ", "valence_spin_splitting_meV": 0, "valence_spin_splitting_coefficient_α_eV_Å": 0, "conduction_spin_splitting_meV": 0, "conduction_spin_splitting_coefficient_α_eV_Å": 0}, "structure": {"cell": {"a": 5.035, "c": 10.849}, "sites": [["Sr", "2b", 0, 0, 0], ["Al", "2c", "1/3", "2/3", 0.25], ["I", "2d", "2/3", "1/3", 0.25], ["O", "12i", 0.0043, 0.3825, 0.6523]], "relaxed_in": "r²SCAN", "starting_structure": "a calculated one from the Alexandria database"}, "ground_state": {"method": "r²SCAN", "program": "dft", "energy_above_hull_meV_per_atom": 0, "magnetic_order": "none"}, "notes_on_the_results": {"notes": ["Without the coupling, neither edge is a threefold level that lies clear of the other bands, so no split-off energy is given."]}, "run_times": {"this_property": ["r²SCAN+SOC single point with band energies (18 atoms, 48 k-points, with a search for the band edges over many further k-points): 20 s on 16 vCPUs (Intel Xeon)."]}}